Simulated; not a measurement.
{"series": "Ions by the loss of H from SbHX2, in the gas", "what_changes": "the ligand X", "about": "These values are gathered from the members' own records, and the series may have further members that aren't given here. A pair of members is compared in the methods that have both. The methods disagree on it if two put it in opposite orders, each by more than any stated margin, and it's otherwise too close to tell if one is within that margin. Signs are counted likewise. A percentage is null where the mean size is within the margin. Agreement between methods doesn't show that they're right.", "quantities": [{"quantity": "the threshold at 0 K of dissociative attachment, with the electron on what is lost, in eV", "methods_and_checks": ["A threshold is the least energy that an electron has to bring for the parts at rest, with no barrier or resonance calculated, and a negative one means that the step gives out energy. Single points in PySCF, in a triple-zeta basis with diffuse functions (quadruple zeta for CCSD(T)), on ωB97X-D3(BJ) structures, with a shared spin–orbit shift and, unless the value is vertical, zero-point energy. A member may never have been made. Each ion has the lowest form that any start reached. Other isomers weren't searched for, and may lie lower. Thresholds of attachment aren't checked against measurements."], "members": [{"member": "e⁻ + SbHMe2 → SbMe2 + H⁻ (X = Me)", "ωB97M-V": 2.03, "PBE0-D3(BJ)": 2.13, "r²SCAN-D4": 2.05, "B2GP-PLYP-D3(BJ)": 2.21, "CCSD(T)": 2.08}, {"member": "e⁻ + SbH(iPr)2 → Sb(iPr)2 + H⁻ (X = iPr, isopropyl)", "ωB97M-V": 2.06, "PBE0-D3(BJ)": 2.16, "r²SCAN-D4": 2.08, "B2GP-PLYP-D3(BJ)": 2.24, "CCSD(T)": 2.1}, {"member": "e⁻ + SbH(tBu)2 → Sb(tBu)2 + H⁻ (X = tBu, tert-butyl)", "ωB97M-V": 2.07, "PBE0-D3(BJ)": 2.16, "r²SCAN-D4": 2.08, "B2GP-PLYP-D3(BJ)": 2.25, "CCSD(T)": 2.11}, {"member": "e⁻ + SbHF2 → SbF2 + H⁻ (X = F)", "ωB97M-V": 1.9, "PBE0-D3(BJ)": 2.01, "r²SCAN-D4": 1.95, "B2GP-PLYP-D3(BJ)": 2.1, "CCSD(T)": 2.0}, {"member": "e⁻ + SbHCl2 → SbCl2 + H⁻ (X = Cl)", "ωB97M-V": 1.81, "PBE0-D3(BJ)": 1.91, "r²SCAN-D4": 1.83, "B2GP-PLYP-D3(BJ)": 2.0, "CCSD(T)": 1.89}, {"member": "e⁻ + SbHBr2 → SbBr2 + H⁻ (X = Br)", "ωB97M-V": 1.78, "PBE0-D3(BJ)": 1.88, "r²SCAN-D4": 1.8, "B2GP-PLYP-D3(BJ)": 1.96, "CCSD(T)": 1.85}, {"member": "e⁻ + SbH(NHMe)2 → Sb(NHMe)2 + H⁻ (X = NHMe, methylamido)", "ωB97M-V": 1.97, "PBE0-D3(BJ)": 2.06, "r²SCAN-D4": 1.96, "B2GP-PLYP-D3(BJ)": 2.15, "CCSD(T)": 2.04}, {"member": "e⁻ + SbH(NEtMe)2 → Sb(NEtMe)2 + H⁻ (X = NEtMe, ethylmethylamido)", "ωB97M-V": 1.95, "PBE0-D3(BJ)": 2.01, "r²SCAN-D4": 1.91, "B2GP-PLYP-D3(BJ)": 2.12, "CCSD(T)": 2.02}], "agreement": {"margin": 0.05, "all methods": {"on_each_member's_sign": {"agree": 8, "disagree": 0}, "on_each_pair's_order": {"agree": 20, "disagree": 0, "too_close_to_tell": 8}}, "PBE0-D3(BJ) against ωB97M-V": {"on_each_member's_sign": {"agree": 8, "disagree": 0}, "on_each_pair's_order": {"agree": 21, "disagree": 0, "too_close_to_tell": 7}, "mean_difference": 0.0938, "mean_absolute_difference_as_percent_of_the_mean_size": 4.8, "mean_absolute_difference_in_changes_between_members_as_percent_of_their_mean_size": 11.7}, "r²SCAN-D4 against ωB97M-V": {"on_each_member's_sign": {"agree": 8, "disagree": 0}, "on_each_pair's_order": {"agree": 21, "disagree": 0, "too_close_to_tell": 7}, "mean_difference": 0.0113, "mean_absolute_difference_as_percent_of_the_mean_size": 1.2, "mean_absolute_difference_in_changes_between_members_as_percent_of_their_mean_size": 22.0}, "B2GP-PLYP-D3(BJ) against ωB97M-V": {"on_each_member's_sign": {"agree": 8, "disagree": 0}, "on_each_pair's_order": {"agree": 21, "disagree": 0, "too_close_to_tell": 7}, "mean_difference": 0.183, "mean_absolute_difference_as_percent_of_the_mean_size": 9.4, "mean_absolute_difference_in_changes_between_members_as_percent_of_their_mean_size": 7.0}, "CCSD(T) against ωB97M-V": {"on_each_member's_sign": {"agree": 8, "disagree": 0}, "on_each_pair's_order": {"agree": 20, "disagree": 0, "too_close_to_tell": 8}, "mean_difference": 0.065, "mean_absolute_difference_as_percent_of_the_mean_size": 3.3, "mean_absolute_difference_in_changes_between_members_as_percent_of_their_mean_size": 18.4}}}, {"quantity": "the threshold at 0 K of dissociative ionisation, in eV", "methods_and_checks": ["A threshold is the least energy that an electron has to bring for the parts at rest, with no barrier or resonance calculated, and a negative one means that the step gives out energy. Single points in PySCF, in a triple-zeta basis with diffuse functions (quadruple zeta for CCSD(T)), on ωB97X-D3(BJ) structures, with a shared spin–orbit shift and, unless the value is vertical, zero-point energy. A member may never have been made. Each ion has the lowest form that any start reached. Other isomers weren't searched for, and may lie lower. The check that follows covers only the members that are marked as within it. On 16 measured thresholds of dissociative ionisation (of halomethanes, three hydrides and three carbonyls), ωB97M-V is off by a mean of 0.25 eV (2.1%), which passes the limit of 3% that was set beforehand, as do its trends."], "members": [{"member": "e⁻ + SbHMe2 → SbMe2⁺ + H + 2 e⁻ (X = Me)", "ωB97M-V": 10.26, "PBE0-D3(BJ)": 10.23, "r²SCAN-D4": 10.34, "B2GP-PLYP-D3(BJ)": 10.2, "CCSD(T)": 10.29}, {"member": "e⁻ + SbH(iPr)2 → Sb(iPr)2⁺ + H + 2 e⁻ (X = iPr, isopropyl)", "ωB97M-V": 9.89, "PBE0-D3(BJ)": 9.77, "r²SCAN-D4": 9.85, "B2GP-PLYP-D3(BJ)": 9.82, "CCSD(T)": 9.96}, {"member": "e⁻ + SbH(tBu)2 → Sb(tBu)2⁺ + H + 2 e⁻ (X = tBu, tert-butyl)", "ωB97M-V": 9.8, "PBE0-D3(BJ)": 9.66, "r²SCAN-D4": 9.76, "B2GP-PLYP-D3(BJ)": 9.74, "CCSD(T)": 9.89}, {"member": "e⁻ + SbHF2 → SbF2⁺ + H + 2 e⁻ (X = F)", "ωB97M-V": 11.32, "PBE0-D3(BJ)": 11.3, "r²SCAN-D4": 11.33, "B2GP-PLYP-D3(BJ)": 11.23, "CCSD(T)": 11.31}, {"member": "e⁻ + SbHCl2 → SbCl2⁺ + H + 2 e⁻ (X = Cl)", "ωB97M-V": 10.9, "PBE0-D3(BJ)": 10.82, "r²SCAN-D4": 10.85, "B2GP-PLYP-D3(BJ)": 10.79, "CCSD(T)": 10.89}, {"member": "e⁻ + SbHBr2 → SbBr2⁺ + H + 2 e⁻ (X = Br)", "ωB97M-V": 10.69, "PBE0-D3(BJ)": 10.57, "r²SCAN-D4": 10.58, "B2GP-PLYP-D3(BJ)": 10.52, "CCSD(T)": 10.65}, {"member": "e⁻ + SbH(NEtMe)2 → Sb(NEtMe)2⁺ + H + 2 e⁻ (X = NEtMe, ethylmethylamido)", "ωB97M-V": 8.66, "PBE0-D3(BJ)": 8.48, "r²SCAN-D4": 8.42, "B2GP-PLYP-D3(BJ)": 8.38, "CCSD(T)": 8.56}], "agreement": {"margin": 0.05, "all methods": {"on_each_member's_sign": {"agree": 7, "disagree": 0}, "on_each_pair's_order": {"agree": 21, "disagree": 0}}, "PBE0-D3(BJ) against ωB97M-V": {"on_each_member's_sign": {"agree": 7, "disagree": 0}, "on_each_pair's_order": {"agree": 21, "disagree": 0}, "mean_difference": -0.0986, "mean_absolute_difference_as_percent_of_the_mean_size": 1.0, "mean_absolute_difference_in_changes_between_members_as_percent_of_their_mean_size": 6.7}, "r²SCAN-D4 against ωB97M-V": {"on_each_member's_sign": {"agree": 7, "disagree": 0}, "on_each_pair's_order": {"agree": 21, "disagree": 0}, "mean_difference": -0.0557, "mean_absolute_difference_as_percent_of_the_mean_size": 0.8, "mean_absolute_difference_in_changes_between_members_as_percent_of_their_mean_size": 11.0}, "B2GP-PLYP-D3(BJ) against ωB97M-V": {"on_each_member's_sign": {"agree": 7, "disagree": 0}, "on_each_pair's_order": {"agree": 21, "disagree": 0}, "mean_difference": -0.12, "mean_absolute_difference_as_percent_of_the_mean_size": 1.2, "mean_absolute_difference_in_changes_between_members_as_percent_of_their_mean_size": 8.4}, "CCSD(T) against ωB97M-V": {"on_each_member's_sign": {"agree": 7, "disagree": 0}, "on_each_pair's_order": {"agree": 21, "disagree": 0}, "mean_difference": 0.00429, "mean_absolute_difference_as_percent_of_the_mean_size": 0.5, "mean_absolute_difference_in_changes_between_members_as_percent_of_their_mean_size": 7.6}}}, {"quantity": "the threshold at 0 K of dissociative attachment, with the electron on what remains, in eV", "methods_and_checks": ["A threshold is the least energy that an electron has to bring for the parts at rest, with no barrier or resonance calculated, and a negative one means that the step gives out energy. Single points in PySCF, in a triple-zeta basis with diffuse functions (quadruple zeta for CCSD(T)), on ωB97X-D3(BJ) structures, with a shared spin–orbit shift and, unless the value is vertical, zero-point energy. A member may never have been made. Each ion has the lowest form that any start reached. Other isomers weren't searched for, and may lie lower. Thresholds of attachment aren't checked against measurements."], "members": [{"member": "e⁻ + SbHMe2 → SbMe2⁻ + H (X = Me)", "ωB97M-V": 1.95, "PBE0-D3(BJ)": 1.93, "r²SCAN-D4": 1.97, "B2GP-PLYP-D3(BJ)": 1.92, "CCSD(T)": 1.9}, {"member": "e⁻ + SbH(iPr)2 → Sb(iPr)2⁻ + H (X = iPr, isopropyl)", "ωB97M-V": 1.75, "PBE0-D3(BJ)": 1.73, "r²SCAN-D4": 1.73, "B2GP-PLYP-D3(BJ)": 1.71, "CCSD(T)": 1.68}, {"member": "e⁻ + SbH(tBu)2 → Sb(tBu)2⁻ + H (X = tBu, tert-butyl)", "ωB97M-V": 1.68, "PBE0-D3(BJ)": 1.68, "r²SCAN-D4": 1.67, "B2GP-PLYP-D3(BJ)": 1.66, "CCSD(T)": 1.61}, {"member": "e⁻ + SbHF2 → SbF2⁻ + H (X = F)", "ωB97M-V": 1.26, "PBE0-D3(BJ)": 1.26, "r²SCAN-D4": 1.36, "B2GP-PLYP-D3(BJ)": 1.27, "CCSD(T)": 1.32}, {"member": "e⁻ + SbHCl2 → SbCl2⁻ + H (X = Cl)", "note": "The methods disagree on the spin of SbCl2⁻: the triplet is lower in PBE0-D3(BJ) and r²SCAN-D4, by up to 0.10 eV. The relaxed SbCl2⁻ is taken as the singlet in every method.", "ωB97M-V": 0.69, "PBE0-D3(BJ)": 0.71, "r²SCAN-D4": 0.78, "B2GP-PLYP-D3(BJ)": 0.68, "CCSD(T)": 0.72}, {"member": "e⁻ + SbHBr2 → SbBr2⁻ + H (X = Br)", "note": "The methods disagree on the spin of SbBr2⁻: the singlet is lower in ωB97M-V, by up to 0.03 eV. The relaxed SbBr2⁻ is taken as the triplet in every method.", "ωB97M-V": 0.59, "PBE0-D3(BJ)": 0.49, "r²SCAN-D4": 0.49, "B2GP-PLYP-D3(BJ)": 0.52, "CCSD(T)": 0.58}, {"member": "e⁻ + SbH(NEtMe)2 → Sb(NEtMe)2⁻ + H (X = NEtMe, ethylmethylamido)", "ωB97M-V": 1.57, "PBE0-D3(BJ)": 1.55, "r²SCAN-D4": 1.59, "B2GP-PLYP-D3(BJ)": 1.58, "CCSD(T)": 1.57}], "agreement": {"margin": 0.05, "all methods": {"on_each_member's_sign": {"agree": 7, "disagree": 0}, "on_each_pair's_order": {"agree": 19, "disagree": 0, "too_close_to_tell": 2}}, "PBE0-D3(BJ) against ωB97M-V": {"on_each_member's_sign": {"agree": 7, "disagree": 0}, "on_each_pair's_order": {"agree": 20, "disagree": 0, "too_close_to_tell": 1}, "mean_difference": -0.02, "mean_absolute_difference_as_percent_of_the_mean_size": 1.9, "mean_absolute_difference_in_changes_between_members_as_percent_of_their_mean_size": 6.3}, "r²SCAN-D4 against ωB97M-V": {"on_each_member's_sign": {"agree": 7, "disagree": 0}, "on_each_pair's_order": {"agree": 21, "disagree": 0}, "mean_difference": 0.0143, "mean_absolute_difference_as_percent_of_the_mean_size": 3.8, "mean_absolute_difference_in_changes_between_members_as_percent_of_their_mean_size": 12.8}, "B2GP-PLYP-D3(BJ) against ωB97M-V": {"on_each_member's_sign": {"agree": 7, "disagree": 0}, "on_each_pair's_order": {"agree": 20, "disagree": 0, "too_close_to_tell": 1}, "mean_difference": -0.0214, "mean_absolute_difference_as_percent_of_the_mean_size": 2.0, "mean_absolute_difference_in_changes_between_members_as_percent_of_their_mean_size": 5.4}, "CCSD(T) against ωB97M-V": {"on_each_member's_sign": {"agree": 7, "disagree": 0}, "on_each_pair's_order": {"agree": 20, "disagree": 0, "too_close_to_tell": 1}, "mean_difference": -0.0157, "mean_absolute_difference_as_percent_of_the_mean_size": 3.1, "mean_absolute_difference_in_changes_between_members_as_percent_of_their_mean_size": 9.7}}}]}